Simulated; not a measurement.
{"formula": "Yb2Ni12P7", "space_group": "P-6", "property": "relaxed structure and ground state", "method": {"name": "r²SCANh", "program": "dft", "in_general": "The crystal is relaxed with density functional theory in a plane-wave PAW code, using r²SCANh, a hybrid of r²SCAN with a tenth of exact exchange, with spin. DFT starts from a learned potential's guess (PET-MAD or PET-OMat) where that lies near the starting structure, and from the starting structure too where the guess goes far. A few collinear magnetic orders are tried wherever a moment survives, and the relaxation keeps the starting symmetry unless such an order lowers it. All this is at 0 K, for perfectly ordered crystals, without zero-point energy, spin–orbit coupling, a Hubbard U or long-range dispersion forces. Here r²SCAN relaxes each crystal first and searches its magnetic orders. r²SCANh then relaxes it again on a coarser k-mesh, and its energy is corrected to the usual mesh by the change that r²SCAN shows between the two. That leaves an error of about 2 meV per atom in an insulator, and up to 20 in a metal. Where both functionals give a crystal no moments and a gap of over 0.15 eV, and r²SCAN shows that the coarser mesh displaces its structure, that is corrected in the same way.", "caveats": ["Elemental Ni's magnetic order and energy are in doubt, since its d orbitals have several states. In our tests in HSE06, a ferromagnet of lower symmetry lay 0.05 eV per atom below the cubic one that was compared."]}, "notes": ["Yb's 4f electrons are in the valence. Functionals often place such levels poorly, and we haven't tested r²SCANh on them.", "r²SCANh began from r²SCAN's result, and ran on a coarser k-mesh. Its energy is corrected to the usual mesh by the change that r²SCAN shows between the two, which in a metal leaves it uncertain by 5 to 20 meV per atom.", "Elemental Ni's magnetic order and energy are in doubt, since its d orbitals have several states. In our tests in HSE06, a ferromagnet of lower symmetry lay 0.05 eV per atom below the cubic one that was compared."], "structure": {"cell": {"a": 8.968, "c": 3.614}, "sites": [["Yb", "1a", 0, 0, 0], ["Yb", "1d", "1/3", "2/3", 0.5], ["Ni", "3j", 0.0994, 0.3907, 0], ["Ni", "3j", 0.3936, 0.2141, 0], ["Ni", "3k", 0.0477, 0.7631, 0.5], ["Ni", "3k", 0.5426, 0.1178, 0.5], ["P", "1e", "2/3", "1/3", 0], ["P", "3j", 0.076, 0.6273, 0], ["P", "3k", 0.2605, 0.0388, 0.5]], "relaxed_in": "r²SCANh", "starting_structure": "a calculated one from the Materials Project", "before_relaxation": {"space_group": "P-6", "cell": {"a": 9.016, "c": 3.658}, "sites": [["Yb", "1a", 0, 0, 0], ["Yb", "1d", "1/3", "2/3", 0.5], ["Ni", "3j", 0.1019, 0.394, 0], ["Ni", "3j", 0.3903, 0.2104, 0], ["Ni", "3k", 0.0469, 0.764, 0.5], ["Ni", "3k", 0.5464, 0.1195, 0.5], ["P", "1e", "2/3", "1/3", 0], ["P", "3j", 0.0746, 0.6274, 0], ["P", "3k", 0.2617, 0.0375, 0.5]]}}, "values": {"volume_Å3_per_atom": 11.99, "density_g_per_cm3": 8.36, "formation_energy_eV_per_atom": -0.771, "band_gap_eV": 0.0, "magnetic_order": "ferromagnetic", "net_spin_moment_μB_per_formula_unit": 2.09, "largest_atomic_spin_moment_μB": 0.26}, "notes_on_the_results": {"notes": ["Relaxed Yb₂Ni₁₂P₇: space group P-6, 21 atoms in the primitive cell, 11.99 Å³ per atom, 8.36 g/cm³", "Neighbours: Yb1 has 6 P at 2.83 Å, 12 Ni (6 at 2.98, 3 at 3.06 and 3 at 3.15 Å) and 2 Yb at 3.61 Å [YbP₆ trigonal prism; 3 more P at 3.73 Å]. Yb2 has 6 P at 2.81 Å, 9 Ni (6 at 2.93 and 3 at 3.09 Å) and 2 Yb at 3.61 Å [YbP₆ trigonal prism; 3 more P at 3.71 Å]. Ni1 and Ni3 have 4 P at 2.23 to 2.32 Å, 5 Ni at 2.48 to 2.78 Å and 3 Yb at 2.93 to 3.15 Å [NiP₄ tetrahedron, angles 105 to 113°]. Ni2 has 4 P (1 at 2.13, 1 at 2.20 and 2 at 2.30 Å), 7 Ni at 2.48 to 2.67 Å and 1 Yb at 3.06 Å [NiP₄ tetrahedron, angles 98 to 115°]. Ni4 has 5 P (1 at 2.26, 2 at 2.47 and 2 at 2.54 Å) and 9 Ni at 2.63 to 2.91 Å. P1 has 9 Ni (3 at 2.13 and 6 at 2.47 Å) [PNi₉ tricapped trigonal prism]. P2 has 7 Ni (5 at 2.20 to 2.26 and 2 at 2.54 Å) and 2 Yb at 2.81 Å. P3 has 7 Ni at 2.24 to 2.32 Å and 2 Yb at 2.83 Å.", "Formation energy: −0.771 eV per atom, from fcc Yb (space group Fm-3m), ferromagnetic fcc Ni (space group Fm-3m) and black P (space group Cmce; measured enthalpies usually start from red P or else from white P, which lies higher).", "Magnetism: ferromagnetic, with a net moment of 2.09 μB per formula unit (μ₀M = 0.097 T). The moments within atomic spheres, whose radii are about 0.4 of each atom's shortest bond and so grow with it, are Ni1 0.17, Ni2 0.15, Ni3 0.26, Ni4 0.08 μB. r²SCAN gives smaller moments or none. These came from a start with parallel high spins in r²SCANh, which ended 3 meV per atom below its run from r²SCAN's state, before any atom moved. Opposed spins of that size weren't tried, so they may lie lower.", "r²SCAN had relaxed the crystal to 12.08 Å³ per atom.", "Band gap (r²SCANh): none, so it is a metal."]}, "run_times": {"this_calculation": ["r²SCAN single point, 5 runs (21 atoms): from 56 s (63 k-points) to 8.0 min (63 k-points, spin-polarised) on 4 vCPUs (Intel Xeon), summing to 21 min.", "r²SCAN single point, 13 runs: from 62 s to 6.4 min (both of those: 21 atoms, 160 k-points, spin-polarised, light settings) on 16 vCPUs, summing to 46 min.", "r²SCAN single point (21 atoms, 160 k-points, spin-polarised, light settings): 7.2 min on 32 vCPUs (AMD EPYC).", "r²SCAN relaxation (21 atoms, 250 k-points, 7 steps): 2.8 min on 16 vCPUs (AMD EPYC).", "r²SCANh single point (21 atoms, 63 k-points): 3.5 min on 16 vCPUs (AMD EPYC).", "r²SCANh single point, 2 runs (21 atoms, 63 k-points, spin-polarised): 19 min each on 32 vCPUs (AMD EPYC).", "r²SCANh single point, with its SCF unconverged (21 atoms, 63 k-points, spin-polarised): 1.8 min on 32 vCPUs (AMD EPYC).", "r²SCANh relaxation (21 atoms, 63 k-points, spin-polarised, 5 steps): 25 min on 32 vCPUs (AMD EPYC).", "r²SCANh relaxation (21 atoms, 63 k-points, 5 steps): 38 min on 16 vCPUs (Intel Xeon).", "Together these used 64 vCPU-hours."]}}